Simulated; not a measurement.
{"formula": "La5CuTi2O7S5", "space_group": "Pnma", "property": "surface energy and band edges", "of": {"face": "(1 0 1)", "termination": "Cu, with O at 0.34 Å beneath it as cut"}, "method": {"name": "r²SCAN on a slab, with HSE06 for the band edges that are marked so", "program": "dft", "known_error": "In our tests on ten faces, ionisation energies were on average 0.4 eV off in HSE06 and 0.8 in r²SCAN, and up to 1.1 and 1.7 too low (MgO), and seven faces' affinities 0.3 and 0.4 eV off on average, and up to 0.9 and 1.2; the surface energy is untested."}, "notes": ["The band edges are the crystal's own, and leave out the face's states in the gap.", "The cut parts a slightly buckled plane of atoms, and a face that ends in the whole plane can have very different values.", "The cut breaks 9.5 La–S (3.00 to 3.25 Å), 1.9 Cu–S (2.36 Å), 1.9 La–O (2.53 Å) and 1.9 Ti–O (1.79 Å) bonds per nm², besides 5.7 La–Cu (3.38 Å) contacts, for the two new faces together.", "The slab is bare and stoichiometric. A learned potential (PET-OMat) chose its cut and starting positions, from which r²SCAN relaxed it, with its middle held. A reconstruction may have been missed.", "The remaining notes are on the crystal's structure and ground state.", "r²SCAN puts Cu's and Ag's filled d levels too high, so such a compound's gap is typically 0.8 to 1.5 eV too narrow, and can close."], "structure": {"cell": {"a": 19.443, "b": 3.956, "c": 18.247}, "sites": [["La", "4c", 0.0124, 0.25, 0.1222], ["La", "4c", 0.1063, 0.25, 0.4999], ["La", "4c", 0.1953, 0.25, 0.2109], ["La", "4c", 0.318, 0.25, 0.4692], ["La", "4c", 0.4595, 0.25, 0.8029], ["Cu", "4c", 0.3578, 0.25, 0.1452], ["Ti", "4c", 0.1226, 0.25, 0.8267], ["Ti", "4c", 0.3032, 0.25, 0.8852], ["O", "4c", 0.0292, 0.25, 0.8067], ["O", "4c", 0.0737, 0.25, 0.2452], ["O", "4c", 0.2001, 0.25, 0.4021], ["O", "4c", 0.2051, 0.25, 0.8909], ["O", "4c", 0.325, 0.25, 0.7898], ["O", "4c", 0.3798, 0.25, 0.3422], ["O", "4c", 0.3938, 0.25, 0.9224], ["S", "4c", 0.0684, 0.25, 0.9671], ["S", "4c", 0.1722, 0.25, 0.7081], ["S", "4c", 0.2806, 0.25, 0.0457], ["S", "4c", 0.3699, 0.25, 0.6188], ["S", "4c", 0.4684, 0.25, 0.0944]], "relaxed_in": "r²SCAN", "starting_structure": "a measured one from the Crystallography Open Database", "slab": {"atoms": 160, "thickness_A": 26.6, "surface_cell": {"a": 3.96, "b": 26.66, "gamma": 90.0}}}, "values": {"surface_energy_J_per_m2": 0.92, "ionisation_energy_eV": 4.53, "electron_affinity_eV": 3.03, "ionisation_energy_hse06_eV": 5.06, "electron_affinity_hse06_eV": 2.62, "gap_at_face_eV": 0.12, "filled_surface_states_above_valence_top_eV": 0.8, "empty_surface_states_below_conduction_bottom_eV": 0.57, "tensile_surface_stress_averaged_over_directions_N_per_m": 0.3, "outer_atoms_move_out_from_slab_middle_A": {"Cu": -0.6}}, "ground_state": {"method": "r²SCAN", "program": "dft", "energy_above_hull_meV_per_atom": 0, "magnetic_order": "none"}, "notes_on_the_results": {"notes": ["Another cut of this face gives 0.82 J/m²."]}, "run_times": {"this_property": ["The learned potential PET-OMat, first guess at the structure, which DFT may not use (80 atoms): 11 s on 4 vCPUs (AMD EPYC).", "The learned potential PET-OMat, screening and relaxations of candidate slabs, 4 runs: from 1.7 min (at most 128 atoms, 1 face) to 14 min (at most 200 atoms, 6 faces) on 16 vCPUs, summing to 22 min.", "r²SCAN relaxation in a fixed cell, 8 runs (cell with vacuum): from 42 s (80 atoms, 5 k-points, 5 steps) to 7.9 min (160 atoms, 12 k-points, 10 steps) on 16 vCPUs (Intel Xeon), summing to 25 min.", "r²SCAN single point, 16 runs: from 32 s (80 atoms, 12 k-points) to 8.5 min (160 atoms, 16 k-points, cell with vacuum) on 16 vCPUs (Intel Xeon), summing to 37 min.", "r²SCAN single point with band energies, 6 runs: from 23 s (80 atoms, 6 k-points, bands at 1 k-point) to 8.1 min (160 atoms, 6 k-points, bands at 15 k-points, cell with vacuum) on 16 vCPUs, summing to 26 min.", "HSE06 single point with band energies (80 atoms, 5 k-points, bands at 1 k-point): 61 s on 32 vCPUs (AMD EPYC).", "HSE06 single point, 4 runs (80 atoms, cell with vacuum): from 3.4 min (4 k-points) to 11 min (5 k-points) on 16 vCPUs, summing to 32 min.", "Together these used 39 vCPU-hours.", "These runs were for 4 cuts of its faces together."]}}